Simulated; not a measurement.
{"formula": "NaF", "space_group": "Fm-3m", "property": "an insulator's onset of absorption, refractive index and limiting solar efficiency", "method": {"name": "an absorption spectrum, starting from the crystal as relaxed in r²SCAN", "program": "dft", "settings": {"gap": "G0W0", "wavelength": 589, "thickness": 500}, "run_in": "r²SCAN", "by_quantity": ["optical gap: r²SCAN with independent particles and G₀W₀'s gap, where absorption reaches 1 per μm", "band gap: G₀W₀ from r²SCAN", "birefringence: r²SCAN with independent particles and G₀W₀'s gap, at 589 nm; in size", "birefringence: r²SCAN with independent particles and G₀W₀'s gap, at long wavelengths; in size", "electronic permittivity: r²SCAN with independent particles and G₀W₀'s gap", "refractive index: r²SCAN with independent particles and G₀W₀'s gap, at 589 nm", "refractive index: r²SCAN with independent particles and G₀W₀'s gap, at long wavelengths"], "in_general": "Direct transitions are summed as independent particles, usually on r²SCAN's bands, and all are moved by one shift, to the chosen method's least direct gap. Excitons, local fields, phonons and spin–orbit coupling are left out. Abbe numbers are typically a quarter too high, and absorption near the edge is often only half the measured. The DFT code gives the shifted dielectric function and the gap's transitions, from few k-points, since it interpolates by k·p theory. Our own scripts work out the absorption, indices, Kane energy and a film's limiting efficiency under NREL's ASTM G173 spectrum.", "caveats": ["A shift to G₀W₀'s gap, with no excitons to draw the absorption back down, tends to make the index and its dispersion too low, most where the gap is wide."]}, "notes": ["A shift to G₀W₀'s gap, with no excitons to draw the absorption back down, tends to make the index and its dispersion too low, most where the gap is wide. Our tests of the index and the Abbe number were with HSE06's gap."], "structure": {"cell": {"a": 4.594}, "sites": [["Na", "4a", 0, 0, 0], ["F", "4b", 0.5, 0.5, 0.5]], "relaxed_in": "r²SCAN", "starting_structure": "a measured one from the Crystallography Open Database"}, "values": {"photon_energy_at_which_absorption_reaches_1_per_μm_in_eV": 11.82, "height_of_the_onset_of_absorption_above_the_band_gap_in_eV": 0, "Kane_energy_of_the_transition_across_the_least_direct_gap_in_eV": 6.67, "spread_of_the_onset_of_absorption_between_polarisations_in_eV": 0, "absorption_coefficient_at_589_nm_in_per_μm": 0, "limiting_solar_efficiency_of_a_film_500_nm_thick_in_%": 0, "refractive_index_at_589_nm": 1.29, "refractive_index_at_589_nm_if_that_lies_below_the_direct_gap": 1.29, "long-wave_refractive_index_by_independent_particles": 1.29, "electronic_permittivity_by_independent_particles": 1.66, "birefringence_at_589_nm": 0, "birefringence_at_589_nm_if_that_lies_below_the_direct_gap": 0, "long-wave_birefringence_by_independent_particles": 0, "Abbe_number": 166.4, "band_gap_by_G₀W₀_to_which_the_spectrum_is_moved_in_eV": 11.82}, "notes_on_the_results": {"notes": ["Optical spectrum by independent particles, in the DFT code with r²SCAN, without excitons, local fields, phonons or spin–orbit coupling. Every transition is moved up by 4.54 eV, which makes the least direct gap the same as in G₀W₀ from r²SCAN, 11.82 eV. That is also its band gap.", "The transition across r²SCAN's least direct gap, at Γ, is allowed: its Kane energy 2|p|²/m is 6.67 eV, as a mean over polarisations. That is summed over the 3 transitions within about 0.03 eV of the lowest.", "Averaged over polarisations, absorption reaches 1 per μm (10⁴ cm⁻¹) at 11.82 eV, which is at the band gap of 11.82 eV, and 10 per μm at 12.00 eV. At 589 nm (2.10 eV) there is none.", "Up to 19 eV, the mean ε₂ has a peak of 1.1 at 16.7 eV.", "With the ions held, the mean permittivity is 1.66 in the static limit, for a long-wave index of 1.29. At 589 nm the refractive index is 1.29. The index rises by 0.0017 from 656 to 486 nm, for an Abbe number of 166.4.", "So wide a gap takes little sunlight: a film 500 nm thick would have a limiting efficiency of 0.0%."]}, "run_times": {"this_calculation": ["G₀W₀@r²SCAN quasiparticle energies with their ground state, 6 runs (2 atoms): from 1 s (16 k-points, 63 bands, 100 eV screening cutoff) to 40 s (16 k-points, 817 bands, 600 eV screening cutoff) on 4 vCPUs (Intel Xeon), summing to 92 s.", "r²SCAN single point with band energies (2 atoms, 7×7×7 k-mesh, bands at 25 k-points): 1 s on 4 vCPUs (Intel Xeon).", "r²SCAN single point with independent-particle optics, 2 runs (2 atoms, 9×9×9 k-mesh): 3 s (8 empty bands) and 4 s (1 k-point for the optics, 6 empty bands) on 4 vCPUs (Intel Xeon).", "Together these used 6.7 vCPU-minutes."]}}